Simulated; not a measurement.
{"material": "amorphous SiO₂/largely crystalline HfO₂ with an oxide layer of 75% Sc and 25% Nb", "family": "dipole layers between amorphous silica and largely crystalline hafnia", "design": {"dopant": "Sc", "codopant": "Nb", "share": 25}, "added_cations_1e14_per_cm2": {"Nb": 1.81, "Sc": 5.44}, "method": "Learned potentials made this structure. NEP89 quenched the two films, and PET-MAD relaxed them, and then, with every mass set to 25 u, melted the middle of the stack at 5000 K, held it at 3200 K for 4.5 ps, cooled it to 1400 K in 9 ps and then to 100 K, and relaxed it. r²SCAN at 500 eV (PAW, Γ point, dipole correction) then relaxed it for up to 12 steps, towards 0.12 eV/Å. Atoms tagged 0 stayed where the potentials put them, and those tagged 2 moved as one body. The undoped stacks' and crystalline oxides' values were calculated beforehand in the DFT code, with the same PAW files. A threshold shift is the vacuum step of a blank, which is the same stack with a layer of HfO₂, less this stack's.", "check_against_measurements": "This method missed its check: for six elements, differences between mean shifts were 0.32 V off, where 0.25 was allowed and predicting no change gives 0.44. That supports a large change's direction, and not its size. The other quantities are unchecked. No measured shift was compared for Nb. Measured with Sc alone, in other stacks: −0.05 V for a whole film of its oxide, with fixed charge taken out (Adachi et al., ECS Transactions 11(4), 157, 2007).", "limits": "There is no silicon channel, gate metal or fixed charge, and the layer was put at the interface by hand. The potentials have no explicit long-range electrostatics. PET-MAD's energies favour large dipoles more than r²SCAN's do, so it probably exaggerates differences between layers. The slab's free faces can set its gap. The melt's height is fixed by an assumed volume for each oxide, which the added thickness mostly repeats.", "note": "This is one small glass. Its step scatters from glass to glass by 0.6 to 1.2 V, depending on the layer, so only the mean of many is a prediction. A state's shares are as the DFT code divides it among the atoms, and another division would give other shares.", "zero_of_the_shifts": "The blank only adds HfO₂ to HfO₂, which should shift nothing, yet its vacuum step lies 0.26 ± 0.05 V from that of the stack with no layer, for an unknown cause. So the zero of these shifts is unsure by about that much, and those from the blank were mostly more negative than the measured ones. This layer's mean shift is negative from the blank and positive from the stack with no layer, so the calculation doesn't show which way it moves a threshold.", "threshold_shift_of_all_cells_V": {"mean": -0.209, "standard_error": 0.058, "cells": 128, "mean_from_the_stack_with_no_layer": 0.055}, "r2SCAN": {"vacuum_step_hafnia_less_silica_eV": -1.151, "slab_gap_eV": 3.7, "highest_filled_state_shares": {"O": 0.94, "Si": 0.0, "Hf": 0.02, "Sc": 0.03, "Nb": 0.0}, "lowest_empty_state_shares": {"O": 0.27, "Si": 0.01, "Hf": 0.03, "Sc": 0.34, "Nb": 0.34}, "threshold_shift_V": 0.183, "largest_force_left_eV_per_angstrom": 0.062, "dopants": {"Nb": {"effective_coordination_number": 4.55, "oxygen_bond_angstrom": 1.911, "share_of_its_oxygens_on_Si": 0.3, "share_of_its_oxygens_on_Hf": 0.5}, "Sc": {"effective_coordination_number": 4.48, "oxygen_bond_angstrom": 2.062, "share_of_its_oxygens_on_Si": 0.33, "share_of_its_oxygens_on_Hf": 0.52}}, "Si_O_Si_bridges": 43, "oxygens_on_one_Si": 11, "O_O_bonds": 0}, "structure_from_the_learned_potentials": {"cell_angstrom": [10.5, 10.5, 29.0], "elements": "O O O Si O O Si O O Si Si Si O O Si Si O Si O Si O Si Si Si O O Si O Si O O O Si Si O O Si O O Si O O Si O O O O O O O O O O Si O Si Si O O Si O O O O O O O O Si O O O O Hf Hf O O O O O O O O Hf Hf O O Hf O O O Hf O O O O Hf Hf O O O O Hf O Hf O O O Hf O Hf Hf O O O O O Hf Hf Hf O O O Hf Hf O O Hf O Hf O O O Hf O Hf O O O O Hf O Hf O O Sc O Sc O O Nb O Sc O O O O Sc O O O Sc Nb Sc O O", "tags": "0110111100111100010000100000110111010111101111010000110011100111100010102121122122212112121111111122221112222122121112211221221112222211211222111111111111111111111111", "positions_angstrom": [[9.99, 1.163, 5.417], [7.749, 0.179, 18.009], [1.246, 4.536, 12.332], [6.334, 0.602, 7.206], [9.894, 8.587, 9.42], [7.359, 7.189, 12.601], [8.234, 2.161, 10.72], [10.456, 9.791, 11.938], [8.33, 4.993, 7.909], [7.31, 4.896, 9.173], [1.014, 3.048, 8.903], [4.377, 8.987, 9.781], [6.85, 1.301, 10.773], [0.18, 4.014, 9.958], [10.016, 8.405, 7.797], [2.273, 7.023, 7.027], [2.165, 5.665, 6.128], [7.728, 5.842, 11.8], [5.89, 4.426, 8.493], [10.462, 2.546, 6.206], [2.137, 4.033, 8.198], [7.879, 7.685, 5.983], [1.733, 3.946, 16.355], [8.198, 4.75, 6.292], [9.816, 9.944, 7.296], [5.176, 10.099, 6.654], [4.969, 8.501, 6.876], [7.59, 0.715, 6.188], [7.628, 3.251, 13.338], [7.196, 6.047, 10.269], [8.616, 7.689, 7.421], [6.262, 2.476, 13.71], [0.328, 5.144, 11.136], [9.962, 10.062, 10.272], [2.608, 6.528, 8.552], [7.916, 3.565, 9.978], [9.007, 10.452, 5.971], [8.607, 2.475, 12.28], [3.344, 5.398, 11.012], [6.923, 10.292, 10.196], [2.368, 0.419, 11.775], [3.49, 7.952, 6.432], [2.846, 4.962, 12.537], [8.258, 9.581, 10.878], [0.969, 10.307, 9.65], [8.274, 0.989, 15.377], [8.546, 9.016, 5.22], [7.101, 4.607, 12.592], [6.987, 0.029, 8.571], [0.841, 7.789, 7.076], [8.214, 6.169, 5.449], [1.482, 3.083, 5.845], [3.376, 7.986, 10.558], [1.378, 10.162, 12.831], [6.249, 7.796, 6.138], [5.566, 3.624, 7.094], [2.634, 6.596, 10.16], [3.698, 3.684, 13.078], [2.027, 2.096, 9.735], [2.477, 4.132, 6.613], [10.492, 2.224, 7.788], [4.854, 6.768, 15.69], [5.672, 9.394, 10.665], [3.577, 10.376, 9.461], [1.939, 8.789, 13.394], [5.664, 2.043, 7.406], [4.088, 3.887, 6.466], [4.992, 8.235, 8.465], [2.271, 0.561, 10.158], [6.736, 4.058, 6.045], [1.06, 6.503, 10.609], [9.41, 3.754, 5.862], [3.584, 0.386, 21.767], [8.765, 0.578, 19.61], [2.172, 5.642, 22.252], [1.928, 3.662, 18.053], [2.57, 9.145, 19.975], [8.793, 2.144, 23.731], [8.795, 9.14, 23.732], [2.492, 5.678, 20.014], [1.057, 0.393, 21.966], [6.308, 3.894, 21.967], [0.735, 9.143, 23.778], [5.81, 5.635, 17.06], [10.088, 0.392, 23.358], [10.015, 6.424, 16.568], [8.604, 3.566, 14.57], [2.173, 9.142, 22.252], [5.234, 10.415, 17.864], [8.794, 5.644, 23.734], [5.462, 7.222, 18.393], [8.383, 3.925, 19.506], [7.564, 2.163, 20.184], [2.018, 5.519, 16.428], [9.994, 5.276, 19.226], [1.053, 0.707, 14.05], [3.855, 7.5, 19.66], [6.52, 8.982, 18.498], [8.836, 7.387, 21.774], [3.543, 9.14, 23.725], [8.836, 0.388, 21.775], [0.734, 2.143, 23.779], [1.253, 5.956, 18.307], [4.773, 2.164, 19.62], [3.574, 3.691, 19.624], [6.309, 0.395, 21.966], [3.583, 3.89, 21.768], [1.055, 3.892, 21.964], [4.836, 7.392, 23.353], [9.703, 2.433, 18.965], [7.424, 9.144, 22.259], [2.171, 2.144, 22.251], [7.92, 9.108, 20.116], [5.982, 2.143, 23.78], [7.609, 5.702, 20.182], [2.627, 0.462, 18.031], [2.683, 2.931, 15.539], [4.836, 0.392, 23.352], [10.088, 3.892, 23.358], [1.005, 1.759, 18.535], [2.212, 2.116, 20.142], [1.058, 7.392, 21.965], [6.309, 7.394, 21.968], [4.059, 0.332, 19.526], [4.836, 3.892, 23.352], [5.983, 5.642, 23.78], [4.653, 4.789, 18.456], [3.246, 7.815, 14.682], [2.645, 7.461, 18.061], [7.423, 2.144, 22.258], [3.541, 2.141, 23.722], [3.543, 5.644, 23.723], [0.736, 5.641, 23.778], [10.088, 7.392, 23.357], [0.338, 7.673, 19.012], [9.044, 7.132, 19.726], [3.585, 7.388, 21.767], [5.315, 4.016, 15.814], [7.477, 6.244, 15.733], [8.833, 3.891, 21.775], [7.424, 5.643, 22.26], [5.983, 9.145, 23.779], [1.458, 9.171, 18.01], [8.104, 7.616, 18.052], [7.594, 4.364, 17.694], [8.993, 8.369, 12.488], [9.399, 1.167, 10.13], [8.842, 4.792, 16.154], [4.804, 8.697, 13.99], [8.801, 8.412, 14.38], [8.952, 7.965, 16.268], [6.934, 8.91, 16.208], [6.63, 0.434, 16.238], [5.131, 9.119, 20.042], [0.726, 1.221, 16.606], [2.416, 9.168, 16.091], [10.246, 9.091, 16.805], [2.473, 0.644, 15.739], [4.531, 1.138, 15.301], [0.166, 10.495, 19.15], [9.391, 5.763, 11.718], [9.974, 1.797, 15.099], [4.597, 2.897, 14.602], [6.345, 7.689, 14.605], [0.152, 3.67, 16.064], [2.961, 6.175, 13.561]]}, "structure_after_r2SCAN": {"cell_angstrom": [10.5, 10.5, 29.0], "elements": "O O O Si O O Si O O Si Si Si O O Si Si O Si O Si O Si Si Si O O Si O Si O O O Si Si O O Si O O Si O O Si O O O O O O O O O O Si O Si Si O O Si O O O O O O O O Si O O O O Hf Hf O O O O O O O O Hf Hf O O Hf O O O Hf O O O O Hf Hf O O O O Hf O Hf O O O Hf O Hf Hf O O O O O Hf Hf Hf O O O Hf Hf O O Hf O Hf O O O Hf O Hf O O O O Hf O Hf O O Sc O Sc O O Nb O Sc O O O O Sc O O O Sc Nb Sc O O", "tags": "0110111100111100010000100000110111010111101111010000110011100111100010102121122122212112121111111122221112222122121112211221221112222211211222111111111111111111111111", "positions_angstrom": [[9.99, 1.163, 5.417], [7.851, 0.367, 17.737], [1.268, 4.542, 12.276], [6.334, 0.602, 7.206], [9.943, 8.566, 9.417], [7.41, 7.278, 12.513], [8.255, 2.168, 10.684], [10.484, 9.843, 11.813], [8.33, 4.993, 7.909], [7.31, 4.896, 9.173], [1.006, 3.061, 8.901], [4.383, 9.026, 9.759], [6.883, 1.299, 10.787], [0.167, 4.07, 9.916], [10.016, 8.405, 7.797], [2.273, 7.023, 7.027], [2.165, 5.665, 6.128], [7.722, 5.902, 11.757], [5.89, 4.426, 8.493], [10.462, 2.546, 6.206], [2.137, 4.033, 8.198], [7.879, 7.685, 5.983], [1.858, 4.158, 16.113], [8.198, 4.75, 6.292], [9.816, 9.944, 7.296], [5.176, 10.099, 6.654], [4.969, 8.501, 6.876], [7.59, 0.715, 6.188], [7.709, 3.315, 13.265], [7.203, 6.083, 10.226], [8.616, 7.689, 7.421], [6.388, 2.504, 13.68], [0.343, 5.18, 11.104], [9.977, 10.104, 10.185], [2.608, 6.528, 8.552], [7.91, 3.574, 9.963], [9.007, 10.452, 5.971], [8.685, 2.53, 12.216], [3.352, 5.418, 10.916], [6.939, 10.295, 10.194], [2.423, 0.313, 11.668], [3.49, 7.952, 6.432], [2.882, 4.962, 12.43], [8.295, 9.582, 10.792], [0.972, 10.342, 9.515], [8.45, 1.117, 15.141], [8.546, 9.016, 5.22], [7.112, 4.651, 12.524], [6.987, 0.029, 8.571], [0.841, 7.789, 7.076], [8.214, 6.169, 5.449], [1.482, 3.083, 5.845], [3.362, 8.044, 10.538], [1.383, 10.144, 12.733], [6.249, 7.796, 6.138], [5.566, 3.624, 7.094], [2.636, 6.651, 10.146], [3.795, 3.696, 12.883], [1.997, 2.119, 9.764], [2.477, 4.132, 6.613], [10.492, 2.224, 7.788], [4.916, 6.86, 15.497], [5.666, 9.428, 10.658], [3.595, 10.402, 9.359], [1.808, 8.726, 13.314], [5.664, 2.043, 7.406], [4.088, 3.887, 6.466], [4.992, 8.235, 8.465], [2.278, 0.557, 10.073], [6.736, 4.058, 6.045], [1.066, 6.563, 10.626], [9.41, 3.754, 5.862], [3.714, 0.579, 21.502], [8.866, 0.772, 19.336], [2.301, 5.836, 21.987], [2.066, 3.871, 17.798], [2.688, 9.328, 19.725], [8.922, 2.337, 23.467], [8.924, 9.333, 23.468], [2.572, 5.867, 19.772], [1.186, 0.586, 21.702], [6.437, 4.087, 21.702], [0.864, 9.337, 23.514], [5.95, 5.799, 16.857], [10.218, 0.585, 23.094], [10.148, 6.64, 16.348], [8.706, 3.72, 14.44], [2.302, 9.336, 21.988], [5.338, 10.613, 17.594], [8.923, 5.837, 23.47], [5.55, 7.452, 18.087], [8.495, 4.112, 19.262], [7.678, 2.351, 19.923], [2.153, 5.735, 16.169], [10.08, 5.46, 18.944], [1.128, 0.771, 13.884], [3.968, 7.664, 19.385], [6.615, 9.186, 18.235], [8.965, 7.58, 21.51], [3.672, 9.333, 23.46], [8.966, 0.581, 21.511], [0.863, 2.337, 23.515], [1.341, 6.145, 18.061], [4.874, 2.357, 19.336], [3.689, 3.886, 19.382], [6.438, 0.588, 21.702], [3.712, 4.083, 21.504], [1.184, 4.086, 21.699], [4.965, 7.586, 23.089], [9.8, 2.628, 18.686], [7.554, 9.337, 21.995], [2.3, 2.337, 21.987], [8.029, 9.301, 19.848], [6.111, 2.336, 23.516], [7.708, 5.894, 19.922], [2.721, 0.644, 17.787], [2.783, 3.108, 15.318], [4.965, 0.585, 23.088], [10.218, 4.085, 23.093], [1.11, 1.967, 18.292], [2.324, 2.313, 19.887], [1.187, 7.585, 21.701], [6.439, 7.587, 21.704], [4.169, 0.519, 19.256], [4.965, 4.085, 23.088], [6.112, 5.835, 23.516], [4.798, 5.063, 18.332], [3.216, 7.825, 14.581], [2.736, 7.637, 17.818], [7.552, 2.337, 21.994], [3.67, 2.334, 23.458], [3.672, 5.837, 23.459], [0.865, 5.835, 23.514], [10.218, 7.585, 23.093], [0.435, 7.852, 18.801], [9.116, 7.331, 19.45], [3.714, 7.581, 21.503], [5.389, 4.154, 15.676], [7.58, 6.434, 15.501], [8.963, 4.084, 21.511], [7.553, 5.836, 21.996], [6.112, 9.338, 23.515], [1.53, 9.355, 17.811], [8.179, 7.808, 17.784], [7.701, 4.555, 17.46], [9.225, 8.227, 12.236], [9.414, 1.2, 10.06], [8.979, 5.01, 15.953], [4.701, 8.751, 13.804], [9.147, 8.466, 14.099], [9.071, 8.169, 15.985], [7.063, 9.108, 15.855], [6.767, 0.626, 15.948], [5.242, 9.306, 19.776], [0.842, 1.418, 16.384], [2.472, 9.314, 15.91], [10.303, 9.314, 16.616], [2.584, 0.767, 15.554], [4.602, 1.271, 15.131], [0.277, 10.714, 18.932], [9.404, 5.843, 11.68], [10.114, 1.97, 14.873], [4.681, 3.022, 14.459], [6.313, 7.825, 14.39], [0.284, 3.885, 15.84], [3.003, 6.165, 13.454]]}, "run_times": ["melt and quench of 2 cells with the learned potential PET-MAD, 64 runs (166 atoms): 2,977 to 4,756 s each on 4 vCPUs (AMD EPYC, Intel Xeon).", "r²SCAN relaxation, 128 runs (166 atoms): 106 to 1,069 s each on 16 vCPUs (AMD EPYC, Intel Xeon).", "HSE06 single point, 4 runs (166 atoms): 467 to 502 s each on 16 vCPUs (AMD EPYC)."]}